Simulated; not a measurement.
{"material": "amorphous SiO₂/largely crystalline HfO₂ with an oxide layer of 50% Ba and 50% Tl, at 10.9×10¹⁴ cations/cm²", "family": "thinner and thicker dipole layers between amorphous silica and largely crystalline hafnia", "design": {"dopant": "Tl", "codopant": "Ba", "share": 50, "cations": 12}, "added_cations_1e14_per_cm2": {"Ba": 5.44, "Tl": 5.44}, "method": "Learned potentials made this structure. NEP89 quenched the two films, and PET-MAD relaxed them, and then, with every mass set to 25 u, melted the middle of the stack at 5000 K, held it at 3200 K for 4.5 ps, cooled it to 1400 K in 9 ps and then to 100 K, and relaxed it. r²SCAN at 500 eV (PAW, Γ point, dipole correction) then relaxed it for up to 12 steps, towards 0.12 eV/Å. Atoms tagged 0 stayed where the potentials put them, and those tagged 2 moved as one body. The undoped stacks' and crystalline oxides' values were calculated beforehand in the DFT code, with the same PAW files. A threshold shift is the vacuum step of a blank, which is the same stack with a layer of HfO₂, less this stack's. The blank's layer has as many cations as this one. What HSE06 adds to the blank is taken from a blank with eight. No cell was tested for whether bonds still join the silica to the hafnia.", "check_against_measurements": "At this dose the method failed its check. With La, Al and Y, mean shifts from the blank were 0.37 V off, where predicting no shift gives 0.29, though the three came out in the measured order. From the stack with no layer, which wasn't the check's zero, they were 0.20 V off. The measured values were interpolated or scaled from other doses, and the other elements and quantities are unchecked at this one. No measured shift was compared for Ba. No measured shift was compared for Tl.", "limits": "There is no silicon channel, gate metal or fixed charge, and the layer was put at the interface by hand. The potentials have no explicit long-range electrostatics. PET-MAD's energies favour large dipoles more than r²SCAN's do, so it probably exaggerates differences between layers. The slab's free faces can set its gap. The melt's height is fixed by an assumed volume for each oxide, which the added thickness mostly repeats.", "note": "This is one small glass. Its step scatters from glass to glass by 0.6 to 1.2 V, depending on the layer, so only the mean of many is a prediction. A state's shares are as the DFT code divides it among the atoms, and another division would give other shares.", "zero_of_the_shifts": "The blank only adds HfO₂ to HfO₂, which should shift nothing, yet its vacuum step lies 0.41 ± 0.05 V from that of the stack with no layer, for an unknown cause. So the zero of these shifts is unsure by about that much, and those from the blank were mostly more negative than the measured ones.", "threshold_shift_of_all_cells_V": {"mean": -1.543, "standard_error": 0.081, "cells": 124, "mean_from_the_stack_with_no_layer": -1.138}, "r2SCAN": {"vacuum_step_hafnia_less_silica_eV": 1.097, "slab_gap_eV": 1.933, "highest_filled_state_shares": {"O": 0.61, "Si": 0.0, "Hf": 0.02, "Tl": 0.33, "Ba": 0.04}, "lowest_empty_state_shares": {"O": 0.48, "Si": 0.1, "Hf": 0.0, "Tl": 0.34, "Ba": 0.08}, "threshold_shift_V": -2.568, "largest_force_left_eV_per_angstrom": 0.392, "dopants": {"Ba": {"effective_coordination_number": 4.54, "oxygen_bond_angstrom": 2.659, "share_of_its_oxygens_on_Si": 0.73, "share_of_its_oxygens_on_Hf": 0.18}, "Tl": {"effective_coordination_number": 3.08, "oxygen_bond_angstrom": 2.523, "share_of_its_oxygens_on_Si": 0.24, "share_of_its_oxygens_on_Hf": 0.71}}, "Si_O_Si_bridges": 43, "oxygens_on_one_Si": 10, "O_O_bonds": 0}, "structure_from_the_learned_potentials": {"cell_angstrom": [10.5, 10.5, 31.0], "elements": "O O O O O Si Si O Si Si Si O Si Si O O O Si O Si Si O O Si Si Si O O O O O Si O O O O O O O O Si O O O Si O O O O O O O O Si O O O Si Si O Si Si Si O Si O Si O O O O O Hf O O O Hf O Hf O O O O O O O Hf O O O Hf Hf O O O O Hf O O O O O O Hf Hf O Hf O Hf O O Hf O O Hf Hf O O Hf O Hf O Hf O Hf O Hf O O Hf O Hf O O Hf O O O O O O O Hf Hf O Tl O Ba Tl Ba O Ba O Tl Tl Ba Ba Tl O Tl O Ba O O O", "tags": "101011000000111100101101001100010011001110100001010111001011010010110110211222221212112212212221212111111112222111222112211211122212121221211211111111111111111111111", "positions_angstrom": [[9.274, 4.674, 10.337], [6.463, 9.793, 5.375], [6.097, 4.617, 12.38], [7.145, 3.904, 5.755], [6.768, 5.837, 10.226], [9.404, 0.732, 9.143], [5.062, 9.721, 6.213], [4.737, 3.018, 6.299], [2.286, 0.317, 6.292], [1.471, 7.931, 7.561], [6.609, 5.971, 8.648], [3.157, 4.156, 8.029], [2.095, 5.417, 12.054], [9.649, 5.942, 11.314], [1.279, 8.071, 9.146], [2.635, 4.256, 12.967], [5.326, 6.929, 8.273], [5.747, 4.28, 6.49], [2.74, 6.851, 12.538], [3.699, 2.698, 7.488], [0.308, 8.596, 10.295], [1.16, 8.774, 11.663], [3.79, 0.089, 5.656], [0.852, 7.868, 18.042], [8.681, 3.822, 6.323], [6.807, 9.943, 8.642], [9.929, 9.94, 9.952], [9.745, 7.368, 10.552], [4.597, 8.189, 6.103], [6.177, 4.528, 8.041], [0.676, 4.201, 8.667], [3.407, 1.319, 9.827], [8.748, 3.639, 7.943], [8.982, 10.395, 5.435], [10.299, 9.141, 18.122], [6.228, 7.312, 12.427], [1.889, 9.407, 7.004], [8.011, 6.479, 7.927], [9.713, 2.169, 9.878], [7.737, 0.731, 9.126], [2.191, 4.109, 9.355], [4.516, 2.015, 8.707], [1.771, 8.13, 16.751], [9.978, 0.842, 7.652], [9.97, 1.032, 6.036], [5.452, 10.163, 7.752], [8.366, 7.775, 5.612], [2.59, 2.75, 10.198], [2.732, 6.909, 7.309], [2.432, 0.16, 9.613], [0.962, 0.732, 5.428], [2.354, 5.303, 10.42], [3.882, 8.819, 11.239], [2.681, 8.476, 12.278], [9.45, 2.54, 5.676], [2.49, 1.681, 7.166], [5.888, 9.842, 12.661], [7.912, 9.303, 5.954], [5.14, 9.82, 11.229], [6.223, 9.394, 10.055], [9.066, 6.73, 6.667], [6.831, 5.933, 11.882], [4.341, 6.862, 6.964], [4.889, 5.607, 6.059], [6.586, 8.552, 13.503], [9.337, 5.275, 5.985], [9.77, 3.658, 9.192], [4.61, 0.903, 10.986], [0.046, 7.358, 6.997], [0.462, 5.643, 12.188], [8.404, 5.967, 12.325], [7.828, 9.237, 7.587], [9.511, 9.482, 24.085], [1.477, 6.093, 21.569], [6.632, 7.433, 19.813], [0.124, 0.732, 23.806], [6.842, 7.731, 25.176], [5.691, 2.481, 25.616], [4.252, 2.48, 24.096], [2.883, 9.473, 25.558], [9.22, 9.546, 21.947], [0.439, 5.982, 25.622], [10.473, 2.653, 18.096], [5.692, 5.985, 25.616], [5.778, 9.491, 18.097], [9.223, 2.471, 21.876], [6.843, 4.232, 25.182], [2.882, 5.976, 25.57], [3.984, 9.463, 21.92], [0.124, 4.23, 23.809], [9.508, 2.482, 24.088], [2.689, 7.801, 21.44], [2.846, 0.73, 23.611], [5.371, 4.23, 23.8], [2.882, 2.472, 25.574], [3.987, 4.266, 20.021], [9.51, 5.982, 24.084], [4.02, 0.715, 20.008], [0.439, 2.479, 25.625], [3.211, 1.356, 15.725], [6.676, 2.508, 21.802], [3.98, 2.486, 21.951], [9.358, 7.721, 20.142], [5.24, 2.512, 20.364], [10.455, 5.917, 20.211], [4.124, 7.697, 19.983], [10.461, 9.556, 20.254], [5.373, 7.728, 23.79], [4.254, 5.978, 24.095], [2.849, 7.718, 23.61], [8.13, 2.485, 25.554], [7.872, 7.694, 21.48], [5.527, 4.24, 16.254], [3.981, 5.999, 21.969], [1.591, 7.727, 25.195], [1.589, 4.227, 25.201], [8.099, 4.232, 23.597], [0.097, 0.434, 14.484], [5.303, 5.947, 20.407], [8.099, 0.736, 23.596], [6.84, 0.732, 25.179], [9.231, 5.937, 21.95], [2.587, 0.711, 21.45], [8.13, 9.482, 25.546], [2.565, 4.253, 21.461], [1.217, 0.7, 19.836], [7.86, 0.77, 21.474], [2.846, 4.219, 23.617], [0.44, 9.479, 25.623], [4.256, 9.478, 24.088], [6.468, 4.228, 19.886], [1.591, 0.728, 25.197], [9.178, 0.707, 19.918], [0.127, 7.732, 23.801], [7.87, 4.209, 21.497], [5.691, 9.482, 25.609], [8.131, 5.985, 25.548], [1.447, 9.452, 21.687], [8.101, 7.729, 23.594], [6.746, 9.46, 21.467], [6.696, 5.942, 21.847], [5.369, 0.732, 23.794], [0.018, 2.509, 20.067], [5.3, 9.499, 20.031], [8.135, 8.921, 13.704], [1.49, 4.385, 17.349], [1.496, 2.488, 21.604], [0.946, 0.746, 16.987], [4.524, 2.495, 17.255], [4.619, 5.505, 14.427], [1.457, 7.972, 19.606], [6.482, 2.882, 10.555], [1.247, 4.277, 19.854], [8.63, 0.918, 13.492], [7.594, 4.405, 17.299], [4.031, 9.39, 16.124], [0.098, 8.464, 14.45], [7.595, 0.755, 17.76], [0.161, 6.379, 18.118], [7.519, 7.826, 17.541], [2.714, 9.272, 13.648], [2.27, 1.523, 13.466], [5.77, 8.133, 14.812], [6.522, 0.947, 19.858], [9.215, 4.292, 19.991]]}, "structure_after_r2SCAN": {"cell_angstrom": [10.5, 10.5, 31.0], "elements": "O O O O O Si Si O Si Si Si O Si Si O O O Si O Si Si O O Si Si Si O O O O O Si O O O O O O O O Si O O O Si O O O O O O O O Si O O O Si Si O Si Si Si O Si O Si O O O O O Hf O O O Hf O Hf O O O O O O O Hf O O O Hf Hf O O O O Hf O O O O O O Hf Hf O Hf O Hf O O Hf O O Hf Hf O O Hf O Hf O Hf O Hf O Hf O O Hf O Hf O O Hf O O O O O O O Hf Hf O Tl O Ba Tl Ba O Ba O Tl Tl Ba Ba Tl O Tl O Ba O O O", "tags": "101011000000111100101101001100010011001110100001010111001011010010110110211222221212112212212221212111111112222111222112211211122212121221211211111111111111111111111", "positions_angstrom": [[9.234, 4.661, 10.332], [6.463, 9.793, 5.375], [6.113, 4.67, 12.407], [7.145, 3.904, 5.755], [6.766, 5.87, 10.225], [9.376, 0.748, 9.133], [5.062, 9.721, 6.213], [4.737, 3.018, 6.299], [2.286, 0.317, 6.292], [1.471, 7.931, 7.561], [6.609, 5.971, 8.648], [3.157, 4.156, 8.029], [2.111, 5.518, 12.014], [9.621, 5.948, 11.286], [1.254, 8.088, 9.13], [2.694, 4.367, 12.904], [5.326, 6.929, 8.273], [5.747, 4.28, 6.49], [2.684, 6.966, 12.507], [3.699, 2.698, 7.488], [0.228, 8.584, 10.247], [1.046, 8.795, 11.607], [3.79, 0.089, 5.656], [0.223, 9.251, 17.779], [8.681, 3.822, 6.323], [6.807, 9.943, 8.642], [9.846, 9.918, 9.899], [9.688, 7.342, 10.461], [4.597, 8.189, 6.103], [6.177, 4.528, 8.041], [0.676, 4.201, 8.667], [3.373, 1.34, 9.805], [8.748, 3.639, 7.943], [8.982, 10.395, 5.435], [9.76, 10.582, 17.793], [6.197, 7.361, 12.411], [1.889, 9.407, 7.004], [8.011, 6.479, 7.927], [9.726, 2.166, 9.872], [7.713, 0.763, 9.079], [2.193, 4.144, 9.353], [4.516, 2.015, 8.707], [1.252, 9.382, 16.566], [9.978, 0.842, 7.652], [9.97, 1.032, 6.036], [5.452, 10.163, 7.752], [8.366, 7.775, 5.612], [2.579, 2.782, 10.187], [2.732, 6.909, 7.309], [2.359, 0.224, 9.536], [0.962, 0.732, 5.428], [2.39, 5.367, 10.372], [3.778, 8.838, 11.11], [2.586, 8.573, 12.199], [9.45, 2.54, 5.676], [2.49, 1.681, 7.166], [5.671, 9.857, 12.661], [7.912, 9.303, 5.954], [5.045, 9.825, 11.194], [6.2, 9.43, 10.057], [9.066, 6.73, 6.667], [6.817, 5.989, 11.895], [4.341, 6.862, 6.964], [4.889, 5.607, 6.059], [6.385, 8.608, 13.54], [9.337, 5.275, 5.985], [9.766, 3.66, 9.198], [4.534, 0.906, 10.948], [0.046, 7.358, 6.997], [0.465, 5.639, 12.095], [8.396, 6.025, 12.31], [7.828, 9.237, 7.587], [8.785, 11.029, 23.715], [0.779, 7.569, 21.281], [5.913, 9.042, 19.448], [-0.602, 2.279, 23.436], [6.116, 9.278, 24.806], [4.965, 4.028, 25.246], [3.526, 4.027, 23.726], [2.157, 11.02, 25.188], [8.514, 11.07, 21.57], [-0.287, 7.529, 25.252], [9.795, 4.119, 17.675], [4.966, 7.532, 25.246], [4.874, 11.167, 17.727], [8.529, 4.03, 21.486], [6.117, 5.779, 24.812], [2.156, 7.523, 25.2], [3.271, 10.995, 21.542], [-0.602, 5.777, 23.439], [8.782, 4.029, 23.718], [2.003, 9.304, 21.108], [2.12, 2.277, 23.241], [4.646, 5.777, 23.43], [2.157, 4.019, 25.204], [3.331, 5.813, 19.639], [8.784, 7.529, 23.714], [3.378, 2.278, 19.684], [-0.287, 4.026, 25.255], [2.723, 1.769, 15.36], [5.983, 4.067, 21.472], [3.274, 4.046, 21.579], [8.638, 9.251, 19.752], [4.606, 4.074, 20.009], [9.801, 7.442, 19.903], [3.408, 9.238, 19.602], [9.78, 11.089, 19.913], [4.647, 9.275, 23.42], [3.528, 7.525, 23.725], [2.123, 9.265, 23.24], [7.404, 4.032, 25.184], [7.164, 9.263, 21.116], [5.596, 4.102, 16.324], [3.29, 7.542, 21.588], [0.865, 9.274, 24.825], [0.864, 5.774, 24.831], [7.373, 5.779, 23.227], [-0.242, 0.857, 14.108], [4.624, 7.499, 20.045], [7.373, 2.283, 23.226], [6.114, 2.279, 24.809], [8.53, 7.471, 21.562], [1.91, 2.24, 21.083], [7.404, 11.029, 25.176], [1.901, 5.768, 21.088], [0.579, 2.198, 19.433], [7.171, 2.33, 21.078], [2.121, 5.766, 23.247], [-0.286, 11.026, 25.253], [3.53, 11.025, 23.718], [5.821, 5.796, 19.523], [0.866, 2.275, 24.827], [8.56, 2.242, 19.584], [-0.599, 9.279, 23.431], [7.19, 5.759, 21.132], [4.966, 11.029, 25.239], [7.405, 7.532, 25.178], [0.752, 10.97, 21.305], [7.375, 9.276, 23.224], [6.057, 11.042, 21.08], [6.003, 7.504, 21.476], [4.644, 2.279, 23.424], [-0.657, 3.993, 19.69], [4.592, 11.026, 19.664], [7.899, 9.09, 13.744], [0.876, 5.763, 17.059], [0.794, 4.011, 21.203], [0.303, 2.026, 16.55], [3.554, 3.164, 17.023], [4.645, 5.501, 14.507], [0.735, 9.287, 19.347], [6.396, 2.903, 10.66], [0.583, 5.813, 19.462], [8.296, 1.047, 13.138], [7.33, 5.658, 17.168], [3.682, 9.917, 15.894], [-0.116, 8.882, 14.416], [6.869, 2.105, 17.127], [-0.594, 7.836, 17.745], [7.202, 9.241, 17.331], [2.581, 9.491, 13.477], [1.989, 1.714, 13.127], [5.505, 8.151, 14.782], [5.901, 2.576, 19.433], [8.545, 5.802, 19.593]]}, "run_times": ["melt and quench of 2 cells with the learned potential PET-MAD, 64 runs (165 atoms): 3,746 to 5,618 s each on 4 vCPUs (AMD EPYC).", "r²SCAN relaxation, 124 runs (165 atoms): 135 to 843 s each on 16 vCPUs (AMD EPYC, Intel Xeon).", "HSE06 single point, 4 runs (165 atoms): 507 to 550 s each on 16 vCPUs (AMD EPYC)."]}